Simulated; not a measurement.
{"property": "core-level binding energies and their shifts (XPS)", "surface": "bare W(110)", "species": "TiI4 (titanium tetraiodide), after a reaction on the surface. It is split into I3Ti (bonded to the surface's W) and I (bonded to the surface's W). Within the adsorbate 1 I–Ti bond opened.", "structure_from": "r²SCAN+rVV10 in our DFT code relaxed it, after a search with a learned potential. That search was for the whole adsorbate and met this product on the way, so other products may lie lower, and the barrier to it wasn't calculated. In that functional it lies at -6.13 eV from the clean slab and the free adsorbate.", "series": ["Core levels of the products of the adsorption of compounds of Ti on bare W(110), changing the ligands", "Core levels of the products of the adsorption of the compounds MI4 on bare W(110), changing the central atom M", "Core levels of the products of the adsorption of TiI4 on the close-packed faces of bare metals, changing the metal", "Core levels of the products of the adsorption of TiI4 on the metals, nitrides and oxides that meet in selective deposition, changing the surface"], "slab": "The slab was cut from the bulk crystal, with 4 atomic layers. The lowest 2 are held at the bulk's places. Here its cell has 64 W, Ti and 4 I in all, on 1.13 nm², which makes 0.88 of the added species per nm².", "definition": "A binding energy is the energy that takes one electron out of that atom's core shell, with the other electrons relaxed and the nuclei held, as in the main line of an X-ray photoelectron spectrum (XPS). It counts from the Fermi level. For a shift from a gas, the clean face's work function is added. A shift is this line less the other, so that a positive one is a higher binding energy. Its initial-state part is the change in the depth of the shell's Kohn–Sham level without a hole, and its final-state part is the rest, which is negative where the hole is better screened. Satellites, multiplets and vibrations are left out.", "method": "Plane-wave PAW DFT in VASP 6.6.1, in r²SCAN, RPBE and PBEsol, all on that one structure, with a cutoff of 450 eV, real-space projectors, Gaussian smearing of 0.15 eV, a Γ-centred 3×3 mesh, and the Coulomb kernel cut off across the vacuum. The PAW files are W_sv_GW, Ti_sv and I. Each energy is the difference of two self-consistent total energies, with and without the hole (ΔSCF). The hole is spherical and has no spin, and the rest of the core is frozen. The runs have no spin. The electron goes to the Fermi level. Our own classical correction, for a charge and its mirror image with the calculated dipole, takes out the repulsion of the hole's periodic images. Charges are Bader's, from critic2, and count the hole's own. They're only a rough guide to a shift, since a hole makes its atom's basin swell, and the border between two atoms of one element moves easily. So a species' gain of Bader electrons overstates what the hole draws from the slab, most of all where its atom is bonded to the surface. A bond here is a distance within about 0.4 Å of the sum of two covalent radii.", "scale": "The calculation gives only differences, so each functional is made to match one measured line of each element, which no shift depends on: Ti 2p3/2 at 453.8 eV from the Fermi level in titanium (as given by the X-Ray Data Booklet); I 3d5/2 at 627.56 eV in HI gas (as given by Beach, 1985); W 4f7/2 at 31.4 eV from the Fermi level in tungsten (as given by the X-Ray Data Booklet).", "known_errors": "Our lab check was on faces of metals, clean and with atoms or small molecules. r²SCAN missed 19 measured shifts of the substrate's own top atoms by 0.07 eV on average, or 20% of their mean size (RPBE by 0.06 eV and PBEsol by 0.06 eV), and by 0.1 at most, and had the right sign in 15 of the 15 of 0.2 eV or more. It missed 34 binding energies by 0.20 eV on average, or 0.05% (RPBE by 0.26 eV and PBEsol by 0.27 eV), and by 0.7 at most. In a change of those from one species or surface to another it missed by 0.29 eV, or 23% of the changes' mean size. That met our own marks. It had no case like this one, with such a species on this sort of substrate, so these values' errors may be larger. A transition metal's own line in a compound is less sure: r²SCAN missed 6 measured shifts of Ti, Cr, Fe and Co between gases by 0.45 eV on average, or 18% (HSE06 by 0.30 eV). The scale of Ti is set in a metallic crystal, and carries over to other materials less well. On such scales r²SCAN's binding energies of gases were off from measurements by -0.1 to +0.1 eV for Sn, -1.2 to -0.3 eV for Ti, -1.1 to -0.3 eV for Cr, +0.3 to +0.4 eV for Fe and +0.2 to +0.9 eV for Co (at most 0.3%), and no other element was tested. A distance between such a line and another element's has that error too, and shifts between like compounds should be surer. On the molecules by which we chose the PAW files, r²SCAN's shifts differed on average from those of all-electron PySCF, whose whole core relaxes, by 0.09 eV for Ti (3%; 3 molecules; 0.10 eV in the final-state part alone), 0.05 eV for I (1%; 3 molecules; 0.32 eV in the final-state part alone) and 0.07 eV for W (1%; 4 molecules; 0.03 eV in the final-state part alone). In tests on Al, Cu or Ru, a line moved by 0.02 eV on average and 0.07 at most with the holes twice as far apart, at the same coverage (6 holes, in PBEsol); by 0.01 eV on average and 0.02 at most with a finer k-mesh (6 holes, in PBEsol); by 0.04 eV on average and 0.14 at most with a cutoff of 600 eV and exact projectors (6 holes, in r²SCAN). At the top of a tall species the holes' distance moved one by 0.11 eV. No thicker slab of a metal was tested. No shift of a surface species from a free molecule was checked against measurements, and such a one also has the error of the face's vacuum level. The lines are for this coverage, and include the field of the species in the other cells. In three PBEsol tests outside metals, a quarter of the coverage moved a line by 0.14 to 0.37 eV, or 14 to 27% of the species' change to the vacuum level. A line also depends on its structure: bonds 0.02 Å shorter moved one molecule's Hf 4f by 0.22 eV.", "substrate": {"about": "Its own lines are of a hole in a supercell of 64 atoms of the bulk crystal, at the slab's calculated lattice. The scales' crystals have lattices of their own, so even a pure metal's line can differ a little from the one that sets its scale.", "binding_energy_eV": {"W 4f7/2": {"r²SCAN": 31.39, "RPBE": 31.39, "PBEsol": 31.39}}, "clean_face's_work_function_eV": {"r²SCAN": 4.92, "RPBE": 4.68, "PBEsol": 4.92}, "work_function_with_the_species_in_r²SCAN_eV": 3.9}, "lines": [{"line": "Ti 2p3/2", "atom": "Ti1", "which_is": "Ti in I3Ti, bonded to 3 I, and to 4 W of the surface", "atoms_like_it_with_itself": 1, "bond_lengths_ang": {"I": [2.76, 3.06, 3.06], "surface W": [2.64, 2.64, 2.9, 3.07]}, "height_over_the_clean_face's_outermost_heavy_atom_ang": 2.1, "doubt": "So cases with and without spin compare poorly.", "binding_energy_eV": {"RPBE": 454.06, "PBEsol": 454.07}, "shifts": [{"from": "free TiI4's Ti bonded to 4 I", "eV": {"RPBE": -4.03, "PBEsol": -3.83}, "initial-state_part_in_r²SCAN_eV": -1.41, "final-state_part_in_r²SCAN_eV": -2.73}], "in_r²SCAN": {"bader_charge_without_and_with_the_hole_e": [1.17, 0.8], "species'_gain_of_bader_electrons_with_the_hole": 1.29, "correction_for_the_hole's_images_already_included_eV": 0.0}}, {"line": "I 3d5/2", "atom": "I2", "which_is": "I, bonded to 3 W of the surface", "atoms_like_it_with_itself": 1, "bond_lengths_ang": {"surface W": [2.8, 2.93, 2.93]}, "height_over_the_clean_face's_outermost_heavy_atom_ang": 2.4, "binding_energy_eV": {"r²SCAN": 620.44, "RPBE": 620.46, "PBEsol": 620.45}, "shifts": [{"from": "free TiI4's I bonded to Ti", "eV": {"r²SCAN": -0.8, "RPBE": -0.93, "PBEsol": -0.8}, "initial-state_part_in_r²SCAN_eV": 1.54, "final-state_part_in_r²SCAN_eV": -2.34}], "in_r²SCAN": {"bader_charge_without_and_with_the_hole_e": [-0.48, -0.13], "species'_gain_of_bader_electrons_with_the_hole": 0.74, "correction_for_the_hole's_images_already_included_eV": 0.0}}, {"line": "I 3d5/2", "atom": "I3", "which_is": "I in I3Ti, bonded to Ti, and to 3 W of the surface", "atoms_like_it_with_itself": 2, "bond_lengths_ang": {"Ti": [3.06], "surface W": [2.88, 2.89, 3.05]}, "height_over_the_clean_face's_outermost_heavy_atom_ang": 2.4, "binding_energy_eV": {"r²SCAN": 620.46, "RPBE": 620.47, "PBEsol": 620.47}, "shifts": [{"from": "free TiI4's I bonded to Ti", "eV": {"r²SCAN": -0.77, "RPBE": -0.92, "PBEsol": -0.79}, "initial-state_part_in_r²SCAN_eV": 1.58, "final-state_part_in_r²SCAN_eV": -2.35}], "in_r²SCAN": {"bader_charge_without_and_with_the_hole_e": [-0.48, -0.12], "species'_gain_of_bader_electrons_with_the_hole": 0.75, "correction_for_the_hole's_images_already_included_eV": 0.0}}, {"line": "I 3d5/2", "atom": "I4", "which_is": "I in I3Ti, bonded to Ti, and to W of the surface", "atoms_like_it_with_itself": 1, "bond_lengths_ang": {"Ti": [2.76], "surface W": [2.86]}, "height_over_the_clean_face's_outermost_heavy_atom_ang": 3.0, "binding_energy_eV": {"r²SCAN": 619.8, "RPBE": 619.84, "PBEsol": 619.82}, "shifts": [{"from": "free TiI4's I bonded to Ti", "eV": {"r²SCAN": -1.44, "RPBE": -1.56, "PBEsol": -1.44}, "initial-state_part_in_r²SCAN_eV": 0.64, "final-state_part_in_r²SCAN_eV": -2.08}], "in_r²SCAN": {"bader_charge_without_and_with_the_hole_e": [-0.53, -0.07], "species'_gain_of_bader_electrons_with_the_hole": 0.72, "correction_for_the_hole's_images_already_included_eV": -0.01}}, {"line": "W 4f7/2", "atom": "W5", "which_is": "surface W bonded to 10 W, and to Ti and I of the species", "atoms_like_it_with_itself": 4, "bond_lengths_ang": {"W": "2.69 to 3.21", "species Ti": [2.64], "species I": [2.88]}, "height_over_the_clean_face's_outermost_heavy_atom_ang": 0.0, "binding_energy_eV": {"r²SCAN": 31.11, "RPBE": 31.12, "PBEsol": 31.12}, "shifts": [{"from": "the substrate's own line", "eV": {"r²SCAN": -0.29, "RPBE": -0.27, "PBEsol": -0.27}, "initial-state_part_in_r²SCAN_eV": -0.2, "final-state_part_in_r²SCAN_eV": -0.09}], "in_r²SCAN": {"bader_charge_without_and_with_the_hole_e": [-0.08, -0.68], "range_of_the_like_atoms'_initial-state_shifts_from_this_one_eV": [0.0, 0.29], "correction_for_the_hole's_images_already_included_eV": 0.0}}, {"line": "W 4f7/2", "atom": "W6", "which_is": "surface W bonded to 10 W, and to I of the species", "atoms_like_it_with_itself": 6, "bond_lengths_ang": {"W": "2.68 to 3.16", "species I": [3.05]}, "height_over_the_clean_face's_outermost_heavy_atom_ang": 0.0, "binding_energy_eV": {"r²SCAN": 31.17, "RPBE": 31.17, "PBEsol": 31.18}, "shifts": [{"from": "the substrate's own line", "eV": {"r²SCAN": -0.22, "RPBE": -0.23, "PBEsol": -0.21}, "initial-state_part_in_r²SCAN_eV": -0.06, "final-state_part_in_r²SCAN_eV": -0.16}], "in_r²SCAN": {"bader_charge_without_and_with_the_hole_e": [0.01, -0.57], "correction_for_the_hole's_images_already_included_eV": 0.0}}], "agreement_of_the_functionals": {"shifts_whose_sign_they_agree_on": 6, "shifts_whose_sign_they_disagree_on": 0, "their_mean_span": "0.12 eV, or 10% of the shifts' mean size"}, "clean_face's_top_atoms'_binding_energies_in_r²SCAN_eV": ["W bonded to 10 W, 0.0 Å deep: 31.16", "W bonded to 14 W, 2.2 Å deep: 31.40"], "structure": {"about": "In Å, with z along the outward normal. The atoms with lines are numbered, and the rest of the species and the slab's nearest atoms follow.", "cell_ang": [[10.951, 0.0, 0.0], [-3.65, 10.325, 0.0], [0.0, 0.0, 20.0]], "atoms": ["Ti1 0.00 0.00 0.00", "I2 -2.81 1.98 0.29", "I3 1.34 2.73 0.33", "I4 2.13 -1.51 0.90", "W5 -0.77 -1.42 -2.09", "W6 2.90 3.76 -2.08", "I -2.13 -2.17 0.33", "W 1.08 1.20 -2.09", "W 3.80 5.05 -4.24", "W -1.69 -2.70 -4.27", "W 1.98 2.50 -4.27", "W -1.63 1.15 -2.11", "W 1.94 -1.37 -1.95", "W 5.61 3.78 -2.08", "W 0.16 -0.11 -4.28", "W 3.85 1.18 -2.10", "W 0.17 -4.02 -2.10", "W 0.13 3.81 -2.06", "W 1.95 6.36 -2.10", "W -3.55 -1.39 -2.06", "W -2.59 3.76 -2.04", "W -4.41 1.19 -2.04", "W -2.58 -3.99 -2.08", "W 1.05 -2.68 -4.25", "W 4.72 2.47 -4.24", "W -2.60 -0.11 -4.25", "W 1.06 5.06 -4.24"]}, "run_times": ["the ground state of a slab in VASP, in PBEsol and then RPBE and then r²SCAN (69 atoms): 5,294 s on 16 vCPUs (AMD EPYC).", "a core hole of a slab in VASP, in PBEsol and then RPBE and then r²SCAN, 6 runs (69 atoms): 3,492 to 12,810 s each on 16 vCPUs (AMD EPYC, Intel Xeon)."]}